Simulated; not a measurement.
{"formula": "VNi3", "space_group": "I4/mmm", "property": "the formation energy and the cohesive energy", "method": {"name": "the RPA on formation and cohesion, starting from the crystal as relaxed in r²SCAN", "program": "VASP 6.6.1", "as_run": ["VASP calculated the energy by the RPA, with exact exchange, on r²SCAN's orbitals, for the structure that r²SCAN relaxed, and moved no atom."], "by_quantity": ["formation energy: RPA"], "in_general": "Exact exchange plus correlation in the random-phase approximation (RPA), on r²SCAN's orbitals, for the relaxed crystal, its elements and most free atoms, without vibrations. It takes metals and magnets. In our tests it missed 41 measured formation enthalpies by 0.05 eV per atom on average, and r²SCAN by 0.07. Twelve light insulators' cohesive energies were 0.1 to 0.4 eV per atom below the measurements in Goldzak et al. (2022). VASP gives the exchange and correlation energies. In a second check, our DFT code repeats them for the crystal and most elements, but no free atom. Our own scripts combine and extrapolate runs with several cutoffs, k-meshes, boxes and frozen cores.", "caveats": ["The error is judged from the changes with the k-mesh and from tests against a second program. It leaves out the RPA's own error.", "The RPA's orbitals, r²SCAN's and not PBEsol's, were chosen here partly because they matched measured energies and volumes slightly better, in tests that may have included this crystal."]}, "notes": ["VASP calculated the energy by the RPA, with exact exchange, on r²SCAN's orbitals, for the structure that r²SCAN relaxed, and moved no atom.", "The error is judged from the changes with the k-mesh and from tests against a second program. It leaves out the RPA's own error. Between two forms of one formula the elements cancel, which usually leaves an error of 0.01 to 0.025 eV per atom. The calculations went as far as 125 k-points for VNi₃, with reduced cutoffs on the finest mesh."], "structure": {"cell": {"a": 3.49, "c": 7.131}, "sites": [["V", "2a", 0, 0, 0], ["Ni", "2b", 0, 0, 0.5], ["Ni", "4d", 0, 0.5, 0.25]], "relaxed_in": "r²SCAN", "starting_structure": "a measured one from the Crystallography Open Database"}, "values": {"formation_energy_by_the_RPA_in_eV_per_atom": -0.21, "cohesive_energy_by_the_RPA_in_eV_per_atom": null}, "notes_on_the_results": {"notes": ["Formation energy by the RPA: −0.21 ± 0.05 eV per atom, from bcc V (space group Im-3m) and ferromagnetic fcc Ni (space group Fm-3m), whose energies were found beforehand. r²SCAN makes the moments of metallic Ni too large, so the magnetic part of its energy is the RPA's on PBEsol's orbitals, which in VASP changes the metal's energy by only 0.001 eV for each Ni atom. Solid V and Ni are as r²SCAN+rVV10 relaxed them.", "r²SCAN itself gives a formation energy of −0.223 eV per atom.", "There is no cohesive energy by the RPA, since this set-up has no energy for a free atom of V. r²SCAN itself gives a cohesive energy of 4.88 eV per atom."], "on_the_method": {"uncertainty_of_the_calculation": {"formation energy": "0.05 eV per atom"}}}, "run_times": {"this_calculation": ["Choice of k-meshes: 1 s on 4 vCPUs (AMD EPYC).", "VASP, r²SCAN ground state (4 atoms, 18×18×18 k-mesh): 3.0 min on 16 vCPUs (AMD EPYC).", "VASP, RPA@r²SCAN total energy with its ground state (4 atoms, 3×3×3 k-mesh, 460 eV cutoff, all bands, 307 eV response cutoff): 5.2 min on 16 vCPUs (AMD EPYC).", "VASP, RPA@r²SCAN total energy at reduced cutoffs with its ground state, 2 runs (4 atoms, 380 eV cutoff, bands to 220 eV, 150 eV response cutoff): 97 s (3×3×3 k-mesh) and 3.7 min (4×4×4 k-mesh) on 16 vCPUs (AMD EPYC).", "VASP, RPA@r²SCAN total energy at reduced cutoffs with its ground state (4 atoms, 5×5×5 k-mesh, 380 eV cutoff, bands to 220 eV, 150 eV response cutoff): 11 min on 32 vCPUs (AMD EPYC).", "Together these used 9.3 vCPU-hours."]}}